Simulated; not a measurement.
{"formula": "SrY2F8", "space_group": "C2/m", "property": "point defect", "of": {"defect": "F vacancy", "site": ["F", "8j", 0.1887, 0.1354, 0.5723]}, "method": {"name": "HSE06 supercell at one k-point, with the atoms held where r²SCAN left them after a search in PBEsol, and corrected for its size", "program": "VASP 6.6.1, with our DFT code for the band gap and the permittivities, and pydefect 0.10.1 for the correction", "known_error": "Seven anion vacancies' levels were 0.5 eV from measured ones on average."}, "notes": ["Only the nearest neighbours are listed, so longer bonds may be left out.", "The remaining notes are on the crystal's structure and ground state.", "The gap of a halide in r²SCAN is typically 25 to 35% too narrow, by our tests."], "caution": "Some of these results are doubtful; see the notes after them.", "structure": {"cell": {"a": 6.891, "b": 10.237, "c": 4.203, "beta": 101.83}, "sites": [["Sr", "2a", 0, 0, 0], ["Y", "4h", 0, 0.3219, 0.5], ["F", "4g", 0, 0.2472, 0], ["F", "4i", 0.3794, 0, 0.2063], ["F", "8j", 0.1887, 0.1354, 0.5723]], "relaxed_in": "r²SCAN", "starting_structure": "a calculated one, made by putting other elements into a structure from the Materials Project or the Crystallography Open Database and relaxing it with the learned potential PET-OMat"}, "values": {"host_band_gap_eV": 9.41, "stable_charges": [1, 0, -1], "further_charges_may_be_stable": true, "transition_levels": [{"charges": "+1/0", "above_valence_band_eV": 7.72, "below_conduction_band_eV": 1.69}, {"charges": "0/-1", "above_valence_band_eV": 8.23, "below_conduction_band_eV": 1.18}]}, "ground_state": {"method": "r²SCAN", "program": "our DFT code", "energy_above_hull_meV_per_atom": 22, "magnetic_order": "none"}, "notes_on_the_results": {"notes": ["Charges from +1 to −3 were calculated, in a supercell of 66 atoms whose images lie 9.8 Å apart. There, at one mean-value k-point, away from Γ, VASP relaxed 14 defect structures with PBEsol, and then, with r²SCAN, the best at each charge that the defect held. A relaxation stops, often at its first step in the second functional, once it is predicted to gain under 4 meV more in the first or 8 meV in the second, and that gain is counted. One that runs out of steps may have up to 50 meV left. The size correction (after Kumagai and Oba) uses a static permittivity taken as 9 to 109 by axis. In our DFT code's perturbation theory with r²SCAN a polar vibration is too near zero in frequency to fix the permittivity, and that vibration is taken as real and very soft. Of three sites it is on the one that is lowest at a charge of +1, by 0.19 and 0.49 eV in PBEsol. Its other charges were started only there, and on another site its levels may differ.", "VASP then ran HSE06 on five of the defect's structures and on the perfect cell, with the atoms held. Those are the states that were stable in r²SCAN or might become so, and the hybrid hasn't tested any other charge. The valence-band top is the perfect cell's highest level, moved by r²SCAN's step from its k-point to the true top, and the gap of 9.4 eV is HSE06's by our DFT code.", "The study in r²SCAN has these doubts. A charge more negative than −1 would be unusual for this defect, and isn't counted. Whether a charge more negative than −1 is stable isn't known, since that turns on an energy that this method can't give. The hybrid ran only on its structures, so a level beside a charge of −2 isn't settled here either.", "As the Fermi level rises through the gap, the defect's charge seems to go from +1 to 0, then −1, then −2, then −3. (+1/0) lies 7.72 eV above the valence-band top and 1.69 eV below the conduction-band bottom. (0/−1) lies 8.23 eV above the valence-band top and 1.18 eV below the conduction-band bottom. (−1/−2) isn't settled, and came out 9.11 eV above the valence-band top and 0.30 eV below the conduction-band bottom. (−2/−3) isn't settled, and came out 9.29 eV above the valence-band top and 0.12 eV below the conduction-band bottom.", "Counting from the valence-band top, the study from r²SCAN's energies, in the same gap, has (+1/0) at 7.54 eV; (0/−1) at 8.19 eV; (−1/−2) at 8.91 eV; (−2/−3) at 9.24 eV. Not all of that study's levels are settled.", "At a charge of +1, its 2 nearest Y (at first 2.27 to 2.30 Å away) move about 0.2 Å outwards, and its 5 nearest F (at first 2.55 to 2.74 Å away) move by up to 0.6 Å inwards. At a charge of 0, with one unpaired electron and 78% of the atoms' spin on two Y, its 2 nearest Y (at first 2.27 to 2.30 Å away) move by under 0.05 Å on average, and its 5 nearest F (at first 2.55 to 2.74 Å away) move by under 0.05 Å on average. At a charge of −1, its 2 nearest Y (at first 2.27 to 2.30 Å away) move about 0.1 Å inwards, and its 5 nearest F (at first 2.55 to 2.74 Å away) move about 0.05 Å outwards. At a charge of −2, with one unpaired electron and 79% of the atoms' spin on three Y, its 2 nearest Y (at first 2.27 to 2.30 Å away) move about 0.15 Å inwards, and its 5 nearest F (at first 2.55 to 2.74 Å away) move by up to 0.3 Å outwards. At a charge of −3, one F atom nearby moves 1.1 Å away from the site, and then has 3 Y at 2.29 to 2.55 Å, 5 F at 2.41 to 2.75 Å and 1 Sr at 2.50 Å.", "That near the conduction-band bottom, and at so high a charge, (−1/−2) and (−2/−3) may not lie in the gap at all, given the error of the correction for the cell's size. At a charge of −2 or −3 the defect has more electrons than its kind usually holds. The extra electrons may be trapped on the host's atoms beside it, and no run shows whether they would be lower if trapped far away.", "HSE06 often makes so wide a gap too narrow, by a few tenths of an eV or, in the widest, by over 2 eV, so levels may lie further from one edge or both than is given, and one just inside the true gap may be missed."]}, "run_times": {"this_property": ["Our DFT code, r²SCAN single point (11 atoms, 80 k-points): 7 s on 4 vCPUs (AMD EPYC).", "Our DFT code, HSE06 single point with band energies (11 atoms, 36 k-points, bands at 1 k-point): 16 s on 16 vCPUs (AMD EPYC).", "Our DFT code, r²SCAN single point with band energies (11 atoms, 147 k-points, bands at 4 k-points): 10 s on 4 vCPUs (AMD EPYC).", "Our DFT code, r²SCAN DFPT Γ-point phonons, permittivity and Born charges with their ground state (11 atoms, 80 k-points, further k-points of its own for the field's response): 18 s on 16 vCPUs (AMD EPYC).", "pydefect, finite-size charge corrections, 19 runs: 2 to 3 s each on 4 vCPUs (AMD EPYC), summing to 53 s.", "Its runs, timed or not, include those on the perfect crystal, and the semilocal search for the defect's structures."]}}